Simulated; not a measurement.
{"formula": "Mn2Sc2O7", "space_group": "Fd-3m", "property": "vacancy", "of": {"defect": "Mn vacancy", "charge": 0}, "method": {"name": "r²SCAN+U (U = 1.7 eV on Mn) supercell, relaxed in a fixed cell", "program": "dft", "known_error": ""}, "notes": ["It is in a ferromagnetic supercell of 132 atoms that repeats every 11.7 Å.", "With a U, the energy of elemental Mn has a shift that is fitted to measured formation enthalpies.", "In the compound the chemical potential of Mn is at most its element's, and wherever it is lower, the vacancy costs less by as much.", "Only the neutral defect was calculated, though in a crystal with a gap a charged one may cost less.", "The remaining notes are on the crystal's structure and ground state.", "In our tests on oxides, the gap in r²SCAN with a U missed measured ones by 0.5 eV on average, and was about as often too wide as too narrow.", "r²SCAN+U can choose the wrong magnetic order, or give one to a crystal that really has none."], "values": {"formation_energy_with_its_atom_put_in_its_element_eV": 9.85, "element_as": "Mn's fitted energy", "change_of_net_moment_muB": -3.0}, "structure": {"origin_choice": 2, "cell": {"a": 9.59}, "sites": [["Mn", "16c", 0, 0, 0], ["Sc", "16d", 0.5, 0.5, 0.5], ["O", "8b", 0.375, 0.375, 0.375], ["O", "48f", 0.3351, 0.125, 0.125]], "relaxed_in": "r²SCAN+U (U = 1.7 eV on Mn)", "starting_structure": "a calculated one from the Materials Project"}, "ground_state": {"method": "r²SCAN+U", "program": "dft", "energy_above_hull_meV_per_atom": 0, "magnetic_order": "ferromagnetic"}, "notes_on_the_results": {"notes": ["Relaxing moves the nearest atoms: 6 O by between 1.08 Å inwards and 0.20 Å outwards. That counts only the distance from the site, and the whole move is up to 1.57 Å. The distances that shorten by 0.4 Å or more, to under 3.6 Å, are 1 O–O from 2.46 to 1.42 Å, 1 O–O from 2.85 to 1.43 Å, 1 O–Sc from 3.88 to 3.00 Å, 1 Mn–O from 3.63 to 2.97 Å, 1 O–Sc from 4.97 to 3.46 Å, 1 Mn–O from 4.11 to 3.29 Å and 4 more, which may include new bonds.", "The crystal's gap in r²SCAN+U is 1.87 eV, and the vacancy leaves 3.0 electrons in it, about 0.3 eV above the valence band, and 1.0 empty states in it, about 1.5 eV above the valence band. Further filled levels lie up to about 0.2 eV above the valence band.", "If Mn's charge in the crystal is +4, as was assumed, its vacancy leaves four holes. A U can hold them on single atoms, so relaxations were started with them on chosen atoms, and with none chosen. In the lowest, no single atom with a U takes up much of them. Of the four starts, two ended in that state. The start on 4 Mn at 3.4 Å ended with them on no single atom with a U, 0.08 eV higher. The start with none chosen ended with them on no single atom with a U, 0.08 eV higher. No start put a lone hole on a single anion. Other placements may be lower.", "A learned potential (PET-OMat) gave DFT its first guess. It also pushed the atoms around this vacancy to look for other minima, and the lowest that it reached in that way led DFT to a higher form. Three further starting structures for DFT had a new bond between two of the vacancy's anions, or one anion moved into the empty site. One of the second kind gave the lowest form. Also relaxed: the same site from a pushed guess, 0.08 eV higher (its largest move is O's 0.85 Å and its shortest new contact is O–O at 1.29 Å); the same site from a starting structure with bonded anions, 0.66 eV higher (its largest move is O's 1.13 Å, its shortest new contact is O–O at 1.25 Å and its highest filled level lies about 0.4 eV above the valence band)."]}, "run_times": {"this_property": ["The learned potential PET-OMat, relaxations of a supercell with a vacancy (131 atoms, 1 defect position): 1.9 min on 16 vCPUs (AMD EPYC).", "r²SCAN+U relaxation in a fixed cell, 14 runs (5 k-points, spin-polarised): from 2.1 min (132 atoms, 5 steps) to 6.0 min (131 atoms, 13 steps) on 16 vCPUs (AMD EPYC), summing to 58 min.", "r²SCAN+U single point, 2 runs (22 atoms, spin-polarised): 21 s (30 k-points) and 43 s (108 k-points) on 4 vCPUs (AMD EPYC).", "r²SCAN+U single point, 2 runs (131 atoms, 18 k-points, spin-polarised): 4.2 to 4.4 min each on 16 vCPUs (AMD EPYC).", "Together these used 18 vCPU-hours.", "Its runs, timed or not, include those on the perfect crystal, but not any shared ones behind its element's energy."]}}